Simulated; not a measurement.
{"formula": "C24H28Nd2O26", "space_group": "P-1", "property": "surface energy and band edges", "of": {"face": "(1 1 0)", "termination": "O (out of 4 O), with 3 H (out of CH4O) at 0.19 Å, CHO (out of CH4O) at 0.63 Å, 3 O (out of 4 O) at 0.94 Å and H at 1.20 Å beneath it as cut"}, "method": {"name": "r²SCAN+rVV10 on a slab, with HSE06 for the band edges that are marked so", "program": "our DFT code", "known_error": "In our tests on ten faces, ionisation energies were on average 0.4 eV off in HSE06 and 0.8 in r²SCAN, and up to 1.1 and 1.7 too low (MgO), and seven faces' affinities 0.3 and 0.4 eV off on average, and up to 0.9 and 1.2; the surface energy is untested."}, "notes": ["The band edges are the crystal's own, and leave out the face's states in the gap.", "Layers, chains or molecules can stay where the learned potential left them, with forces under the limit, so the outer atoms' moves are unsure.", "The cut isn't flat, but goes round some atoms.", "The cut breaks 1.7 Nd–O (2.39 Å) bonds per nm², besides 5.1 H···O (1.62 to 1.71 Å) hydrogen bonds, for the two new faces together.", "The band edges leave out the 4f levels of Nd, which may really lie in the gap and set the ionisation energy or the affinity.", "The slab is bare and stoichiometric. A learned potential (PET-OMat) chose its cut and starting positions, from which r²SCAN+rVV10 relaxed it, with its middle held. A reconstruction may have been missed.", "The remaining notes are on the crystal's structure and ground state.", "Nd is calculated as trivalent, with its 4f electrons held in the core, so their moment and levels are left out. Its PAW file is pslibrary's, regenerated with an added f projector that was set by agreement with VASP.", "The gap in r²SCAN+rVV10 is usually too narrow, but the 4f levels that are left out, above all Pr's and Tb's, can really lie inside a wide gap, and make the real one narrower still."], "caution": "Some of these results are doubtful; see the notes after them.", "values": {"surface_energy_J_per_m2": 0.39, "ionisation_energy_eV": 5.27, "electron_affinity_eV": 3.12, "ionisation_energy_hse06_eV": 5.7, "electron_affinity_hse06_eV": 2.81, "gap_at_face_eV": 1.9, "filled_surface_states_above_valence_top_eV": 0.24, "tensile_surface_stress_averaged_over_directions_N_per_m": 0.2, "outer_atoms_move_out_from_slab_middle_A": {"O": -0.04}}, "structure": {"cell": {"a": 7.926, "b": 9.677, "c": 10.846, "alpha": 74.76, "beta": 74.22, "gamma": 75.6}, "sites": [["Nd", "2i", 0.0429, 0.297, 0.1421], ["H", "2i", 0.0225, 1.017, 0.7427], ["H", "2i", -0.0129, 0.4605, 0.7204], ["H", "2i", 0.0869, 0.1452, 0.5188], ["H", "2i", 0.1449, 0.9734, 0.1398], ["H", "2i", 0.1843, 0.7705, 0.5399], ["H", "2i", 0.2398, 0.79, 0.9691], ["H", "2i", 0.2296, 0.5566, 0.0878], ["H", "2i", 0.2607, 0.4547, 0.4095], ["H", "2i", 0.3186, 0.6639, 0.89], ["H", "2i", 0.3099, 0.0248, 0.9521], ["H", "2i", 0.3326, 0.4379, 0.1905], ["H", "2i", 0.3695, 0.9649, 0.7381], ["H", "2i", 0.4627, 0.8923, 0.9344], ["H", "2i", 0.447, 0.7866, 0.2201], ["C", "2i", 0.2154, 0.3299, 0.8592], ["C", "2i", 0.2272, 0.4047, 0.6164], ["C", "2i", 0.2785, 0.1394, 0.3157], ["C", "2i", 0.3107, 0.3346, 0.7215], ["C", "2i", 0.3171, 0.0481, 0.5464], ["C", "2i", 0.327, 0.4033, 0.4897], ["C", "2i", 0.3914, 0.6594, 0.6716], ["C", "2i", 0.3915, 0.0675, 0.4107], ["C", "2i", 0.4077, 0.7264, 0.4289], ["C", "2i", 0.4265, 0.9806, 0.6337], ["C", "2i", 0.4922, 0.6601, 0.5351], ["C", "2i", 0.4904, 0.2679, 0.698], ["O", "2i", 0.0333, 0.0357, 0.171], ["O", "2i", 0.0537, 0.4707, 0.63], ["O", "2i", 0.1112, 0.4431, 0.8948], ["O", "2i", 0.1149, 0.1942, 0.3592], ["O", "2i", 0.1414, 0.0936, 0.595], ["O", "2i", 0.2145, 0.6986, 0.9592], ["O", "2i", 0.223, 0.7093, 0.6885], ["O", "2i", 0.2389, 0.2135, 0.9441], ["O", "2i", 0.2216, 0.4673, 0.1575], ["O", "2i", 0.2332, 0.7873, 0.444], ["O", "2i", 0.3379, 0.1501, 0.1936], ["O", "2i", 0.3412, 0.9194, 0.9845], ["O", "2i", 0.4676, 0.6136, 0.7665]], "relaxed_in": "r²SCAN+rVV10", "starting_structure": "a measured one from the Crystallography Open Database", "slab": {"atoms": 240, "thickness_A": 19.3, "surface_cell": {"a": 10.88, "b": 10.85, "gamma": 88.0}}}, "ground_state": {"method": "r²SCAN+rVV10", "program": "our DFT code", "energy_above_hull_meV_per_atom": 114, "magnetic_order_without_4f_moments": "none"}, "notes_on_the_results": {"notes": ["Relaxing forms new H–O bonds of 1.03 Å.", "It moves H atoms by up to 2.0 Å, so the values are of a face that has rearranged, and may no longer end as it was cut."]}, "run_times": {"this_property": ["The learned potential PET-OMat, first guess at the structure, which DFT may not use (80 atoms): 58 s on 4 vCPUs (AMD EPYC).", "The learned potential PET-OMat, screening and relaxations of candidate slabs, 6 runs: from 10 s (at most 128 atoms) to 26 min (at most 200 atoms, 8 faces) on 16 vCPUs (AMD EPYC), summing to 45 min.", "Our DFT code, r²SCAN+rVV10 relaxation in a fixed cell, 5 runs (cell with vacuum): from 3.1 min (160 atoms, 4 k-points, 15 steps) to 4.8 min (240 atoms, 6 k-points, 9 steps) on 16 vCPUs (Intel Xeon), summing to 19 min.", "Our DFT code, r²SCAN+rVV10 single point, 10 runs: from 21 s (80 atoms, 16 k-points) to 2.7 min (240 atoms, 9 k-points, cell with vacuum) on 16 vCPUs (Intel Xeon), summing to 11 min.", "Our DFT code, r²SCAN+rVV10 single point with band energies, 4 runs: from 15 s (80 atoms, 18 k-points, bands at 1 k-point) to 6.1 min (240 atoms, 9 k-points, bands at 17 k-points, cell with vacuum) on 16 vCPUs (Intel Xeon), summing to 9.7 min.", "Our DFT code, HSE06 single point with band energies (80 atoms, 12 k-points, bands at 1 k-point): 6.1 min on 32 vCPUs (Intel Xeon).", "Our DFT code, HSE06 single point, 2 runs (160 atoms, 4 k-points, cell with vacuum): 77 min to 5.0 h each on 32 vCPUs (Intel Xeon).", "Together these used 225 vCPU-hours.", "These runs were for 3 cuts of its faces together."]}}